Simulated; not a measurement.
{"formula": "Ga2Al3", "space_group": "R-3m", "property": "orbital make-up of the electronic states", "method": {"name": "r²SCAN, with Löwdin's projections of the states", "program": "our DFT code", "known_error": "In our tests on 61 crystals, our DFT code and VASP agreed within 0.05 eV on a centre and 1 point on a share nine times in ten, but another choice of orbitals often changes a share by 10 to 60% of itself, and typically moves a centre by 0.1 eV, or by 0.3 for an early metal's d and 0.7 for a metal's p."}, "notes": ["Our DFT code projects the states on free atoms' orbitals, made orthogonal by Löwdin's method, and our own script averages over energy, so counts and shares are approximate.", "A shell's centre is the mean energy of the middle 80% of its filled states, over all its element's atoms, and its marks are the means around their 10% and 90% points. Its count includes its share of the bonds, so a formally empty shell has one too.", "Energies are from the Fermi level, and states are counted down to −17 eV. A shell may have gaps between its marks, so its centre is a mean and needn't be a level. Weight in a distant band can pull a mark far out, and the centre too.", "Densities of states are of both spins, and are converged to about 5%, except beside narrow peaks and in dips. Those at the Fermi level are averaged over about 0.1 eV, so beside a steep edge they take in its tail.", "The rest of the states lies in shells that aren't named, such as most elements' outer s, or in no orbital, as between the atoms."], "values": {"filled_shells": {"Ga 4s": {"electrons_per_atom": 1.2, "centre_eV": -5.56, "lower_mark_eV": -10.7, "upper_mark_eV": -1.0}, "Ga 4p": {"electrons_per_atom": 2.0, "centre_eV": -4.59, "lower_mark_eV": -9.6, "upper_mark_eV": -0.8}, "Al 3p": {"electrons_per_atom": 2.0, "centre_eV": -4.69, "lower_mark_eV": -9.5, "upper_mark_eV": -0.9}}, "states_at_the_fermi_level_per_eV_per_atom": 0.4, "mean_states_per_eV_per_atom_in_ranges_from_the_fermi_level": {"−1.5 to 0 eV": 0.35, "−0.3 to 0 eV": 0.36, "0 to 0.3 eV": 0.38, "0 to 1.5 eV": 0.38}, "shares_at_the_fermi_level_percent": {"Al 3p": 36, "Ga 4p": 25, "Ga 4s": 13, "the rest": 25}, "states_at_the_fermi_level_per_eV_per_atom_of_its_element": {"Ga 4s": 0.13, "Ga 4p": 0.25, "Al 3p": 0.24}}, "structure": {"cell": {"a": 2.865, "c": 34.611}, "sites": [["Ga", "6c", 0, 0, 0.4002], ["Al", "3a", 0, 0, 0], ["Al", "6c", 0, 0, 0.1996]], "relaxed_in": "r²SCAN", "starting_structure": "a calculated one from the Alexandria database"}, "ground_state": {"method": "r²SCAN", "program": "our DFT code", "energy_above_hull_meV_per_atom": 73, "magnetic_order": "none"}, "notes_on_the_results": {"notes": ["Within 1.5 eV of the Fermi level the density of states, per eV and atom and averaged over about 0.1 eV, is highest (0.42) at the upper end of that range. Within 1.5 eV of the Fermi level it is lowest (0.31) at the lower end of that range."]}, "run_times": {"this_property": ["Our DFT code, r²SCAN single point with density of states (5 atoms, 14×14×14 k-mesh, 26×26×26 k-mesh for the density of states): 29 s on 16 vCPUs (Intel Xeon)."]}}